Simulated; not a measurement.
{"formula": "C7H14ClNO6", "space_group": "P-1", "property": "refractive index and optical absorption", "method": {"name": "r²SCAN+rVV10 by independent particles, moved to HSE06's gap, without excitons, local fields, phonons or spin–orbit coupling", "program": "dft", "known_error": "In our tests on three crystals of molecules or rare-gas atoms the refractive index was 6 to 9% too high, partly because their relaxed cells are denser than the measured ones."}, "notes": ["Local fields, which are strong in a molecule or a molecular ion, would lower the index most along its bonds, and can halve the birefringence, though they hardly changed a carbonate's.", "The onsets rest on HSE06's gap, which is too narrow in such crystals, and leave out excitons, which lower a real edge and so take back much of that error, or reverse it. In our two tests, that gap lay 0.3 and 0.4 eV above the measured edge of absorption.", "Coordinates of k are in the reciprocal axes of the conventional cell.", "The remaining notes are on the crystal's structure and ground state.", "In a crystal of molecules, the gap in r²SCAN+rVV10 was typically 35 to 45% narrower than by G₀W₀ in our tests."], "structure": {"cell": {"a": 6.026, "b": 7.576, "c": 12.081, "alpha": 71.95, "beta": 85.87, "gamma": 84.57}, "sites": [["C", "2i", 0.0267, 0.0668, 0.2763], ["C", "2i", 0.1609, 0.8798, 0.2965], ["C", "2i", 0.1985, 0.3123, 0.9839], ["C", "2i", 0.2646, 0.1888, 0.102], ["C", "2i", 0.2652, 0.8511, 0.1837], ["C", "2i", 0.3303, 0.8479, 0.3909], ["C", "2i", 0.4747, 0.2409, 0.1404], ["H", "2i", 0.0431, 0.2736, 0.9602], ["H", "2i", 0.0765, 0.2599, 0.5774], ["H", "2i", 0.0849, 0.6015, 0.3561], ["H", "2i", 0.1791, 0.4563, 0.9844], ["H", "2i", 0.2262, 0.3645, 0.7218], ["H", "2i", 0.2216, 0.6671, 0.6785], ["H", "2i", 0.2447, 0.874, 0.4676], ["H", "2i", 0.331, 0.2999, 0.9201], ["H", "2i", 0.4024, 0.7044, 0.4131], ["H", "2i", 0.4485, 0.3816, 0.147], ["H", "2i", 0.392, 0.7647, 0.9248], ["H", "2i", 0.4616, 0.5779, 0.6606], ["H", "2i", 0.465, 0.9398, 0.3624], ["H", "2i", 0.4757, 0.8526, 0.7754], ["O", "2i", 0.0777, 0.2047, 0.1822], ["O", "2i", 0.1257, 0.9125, 0.6571], ["O", "2i", 0.1645, 0.2359, 0.7398], ["O", "2i", 0.2951, 1.0021, 0.0931], ["O", "2i", 0.312, 0.5492, 0.6949], ["O", "2i", 0.3115, 0.6982, 0.1745], ["N", "2i", 0, 0.7353, 0.3418], ["Cl", "2i", 0.2262, 0.3349, 0.4167]], "relaxed_in": "r²SCAN+rVV10", "starting_structure": "a measured one from the Crystallography Open Database"}, "values": {"refractive_index_at_long_wavelengths": 1.59, "electronic_permittivity": 2.52, "refractive_index_at_589_nm": 1.6, "refractive_index_at_589_nm_by_polarisation": {"at 41° from a": 1.54, "at 46° from b": 1.62, "at 51° from b": 1.64}, "birefringence_at_long_wavelengths": 0.097, "birefringence_at_589_nm": 0.103, "abbe_number": 60, "onset_of_direct_absorption_at_1_per_μm_eV": 5.58, "onset_above_band_gap_eV": 0.05, "onset_of_direct_absorption_at_10_per_μm_eV": 6.98, "direct_absorption_at_589_nm_per_μm": 0, "efficiency_of_an_ideal_solar_cell_0.5_μm_thick_by_direct_absorption_percent": 0.0}, "ground_state": {"method": "r²SCAN+rVV10", "program": "dft", "energy_above_hull_meV_per_atom": 231, "magnetic_order": "none"}, "notes_on_the_results": {"notes": ["Every transition is moved up by 1.14 eV, which makes the least direct gap 5.53 eV, as in HSE06. That is also its band gap, to within 0.02 eV.", "The transition across r²SCAN+rVV10's least direct gap, at a point near k = (0.45, −0.25, 0.27), is weak: its Kane energy 2|p|²/m is 0.02 eV, as a mean over polarisations. The first transition at that point whose mean Kane energy is 1 eV or more lies 2.14 eV higher.", "Some polarisation reaches 1 per μm at 5.53 eV, and each has done so by 5.98 eV. But they don't all reach it at once until 6.43 eV.", "Up to 13 eV, the mean ε₂, smoothed by 0.1 eV, has 5 peaks, of which the lowest in energy and the most prominent are 0.99 at 7.3 eV, 1.2 at 7.7 eV, 1.4 at 8.2 eV and 2.6 at 11.0 eV.", "The remaining notes are on the crystal's structure and ground state.", "Its volume ends 5% smaller than in the measured structure from which it began. The calculation leaves out thermal and zero-point expansion."]}, "run_times": {"this_property": ["HSE06 single point with band energies (58 atoms, 18 k-points, bands at 7 k-points): 27 s on 32 vCPUs (Intel Xeon).", "r²SCAN+rVV10 single point with independent-particle optics (58 atoms, 36 k-points, 18-point k-mesh for the optics, 222 bands, k·p interpolation between the k-points): 21 s on 16 vCPUs (AMD EPYC).", "r²SCAN+rVV10 single point with independent-particle optics (58 atoms, 36 k-points, 1 k-point for the optics, 85 empty bands): 33 s on 16 vCPUs (Intel Xeon).", "Together these used 29 vCPU-minutes."]}}